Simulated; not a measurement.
{"formula": "KYSe2", "space_group": "R-3m", "property": "orbital make-up of the electronic states", "method": {"name": "r²SCAN+rVV10, with Löwdin's projections of the states", "program": "our DFT code", "known_error": "In our tests on 61 crystals, our DFT code and VASP agreed within 0.05 eV on a centre and 1 point on a share nine times in ten, but another choice of orbitals often changes a share by 10 to 60% of itself, and typically moves a centre by 0.1 eV, or by 0.3 for an early metal's d and 0.7 for a metal's p."}, "notes": ["Our DFT code projects the states on free atoms' orbitals, made orthogonal by Löwdin's method, and our own script averages over energy, so counts and shares are approximate.", "A shell's centre is the mean energy of the middle 80% of its filled states, over all its element's atoms, and its marks are the means around their 10% and 90% points. Its count includes its share of the bonds, so a formally empty shell has one too.", "Energies are from the valence-band top, and states are counted down to −17 eV. A shell may have gaps between its marks, so its centre is a mean and needn't be a level. Weight in a distant band can pull a mark far out, and the centre too.", "The shares of the highest filled and the lowest empty state are means over any states that are degenerate with them. Those within 0.3 eV can differ, since a flatter band nearby can outweigh that state.", "The rest of the states lies in shells that aren't named, such as most elements' outer s, or in no orbital, as between the atoms. Most metals' empty p shells aren't projected on, so their neighbours' counts and shares take in part of that weight.", "The d shell of Y is wide enough to take in part of the neighbours' states, so its weight in the filled states can be too high.", "These states are calculated without spin–orbit coupling, which would split Se 4p.", "The remaining notes are on the crystal's structure and ground state.", "The gap in r²SCAN+rVV10 is typically 20 to 30% too narrow, by our tests."], "structure": {"cell": {"a": 4.178, "c": 22.655}, "sites": [["K", "3a", 0, 0, 0], ["Y", "3b", 0, 0, 0.5], ["Se", "6c", 0, 0, 0.236]], "relaxed_in": "r²SCAN+rVV10", "starting_structure": "a calculated one, made by putting other elements into a structure from the Materials Project or the Crystallography Open Database and relaxing it with the learned potential PET-OMat"}, "values": {"filled_shells": {"K 3p": {"electrons_per_atom": 6.0, "centre_eV": -13.13, "lower_mark_eV": -13.3, "upper_mark_eV": -12.8}, "Y 4d": {"electrons_per_atom": 1.7, "centre_eV": null, "lower_mark_eV": null, "upper_mark_eV": -1.2}, "Se 4p": {"electrons_per_atom": 4.9, "centre_eV": -1.55, "lower_mark_eV": -2.6, "upper_mark_eV": -0.6}}, "shares_within_0.3_eV_of_the_valence_band_top_percent": {"Se 4p": 96, "Y 4d": 2, "the rest": 2}, "shares_within_0.3_eV_of_the_conduction_band_bottom_percent": {"Y 4d": 77, "Se 4p": 8, "the rest": 15}, "shares_of_the_highest_filled_state_percent": {"Se 4p": 99, "the rest": 1}, "shares_of_the_lowest_empty_state_percent": {"Y 4d": 78, "Se 4p": 6, "the rest": 16}}, "ground_state": {"method": "r²SCAN+rVV10", "program": "our DFT code", "energy_above_hull_meV_per_atom": 0, "magnetic_order": "none"}, "notes_on_the_results": {"notes": ["Part of Y 4d lies far down, among the s bands, which pull its lower mark down to −10.5 eV, and can pull its centre too, which comes out at −2.59 eV, so neither is given as a value.", "The highest energy at which K 3p holds most of the states is −12.98 eV, and the next band begins 0.75 eV above that."]}, "run_times": {"this_property": ["Our DFT code, r²SCAN+rVV10 single point with density of states (4 atoms, 7×7×7 k-mesh, 16×16×16 k-mesh for the density of states): 23 s on 16 vCPUs (Intel Xeon)."]}}